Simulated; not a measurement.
{"film": "amorphous In–Ga–Zn oxide (In:Ga:Zn = 2:1:3)", "defect": "one H in an oxygen vacancy", "series": "Single H atoms in oxygen vacancies in amorphous In–Ga–Zn oxide (In:Ga:Zn = 2:1:3), from site to site", "method": "Plane-wave PAW DFT in our DFT code, at the one k-point (¼, ¼, ¼) and at the film's own fixed lattice. r²SCAN found the structures, with the middle of a smooth cutoff at 330 eV in the searches and then at 540 eV. HSE06, DD-PBE0 and HISS are single points at those structures, at 510 eV. DD-PBE0 has 1/ε∞ = 0.26 of exact exchange, by the film's calculated ε∞, and HISS is a double range-separated hybrid. An even number of electrons was relaxed without spin, and then tested for a lower magnetic state in r²SCAN, but in the hybrids only at saddles with a narrow gap. \"HSE06, relaxed\" is no single point, but has each structure converged again in HSE06. At each charge DFT relaxed starting structures about the site, and for a full shell that stayed there a learned potential proposed more. The lowest form at the site was taken, which needn't be the lowest in the cell. Where hops were searched, it then settled, step by step, into any lower minimum that it reaches with its electrons kept, either over less than 0.2 eV or, if that minimum is no hop away, by a way no higher than its lowest hop. Values are for the settled form unless they say otherwise. Only forms with the H on metal were searched, and a hydroxyl beside trapped electrons may lie lower. Further electrons count as the defect's if a metal within 4.2 Å of the H has a good share of them, so their trap may be a new bond beside it. Some starts at −1 moved metals or an O by 1 to 3 Å to make room for one, and how fast such a form arises is unknown. The learned potential followed up only the first round of those starts, and only where that gave a new or lower form. A formation energy has the Fermi level at the conduction edge, counts O from ½O₂ and H from ½H₂ at rest, and has Kumagai and Oba's correction for a charge's images. A level (q/q′) is the Fermi level at which those charges tie. Levels are counted from the same method's conduction edge in the perfect cell, with its atoms at rest, so a negative one is in the gap and a positive one in the band. That edge is at Γ, from a 2×2×2 mesh. Electrons that spread over more than a quarter of the atoms are the band's, and give no value. Atoms' shares and charges, lengths and harmonic wavenumbers are r²SCAN's. A free energy adds the ideal gas and three modes for each atom that comes or goes, and no other change in the film's vibrations or edges. To see whether the glass itself had relaxed, each full shell's form was undone, with any missing O put back in the best of up to 25 holes. A form one hop away wasn't, and may include such a gain. It's the end of one of the lowest few hops, and others may end lower. In, Ga and Zn count as bonded to O within 2.65, 2.35 and 2.5 Å, and to H within 2.45, 2.2 and 2.25. A bond to O is broken or made if it passes that by 0.15 Å on both sides. Coordinates are in Å from the O, the vacant site, the H or the middle of two H.", "film's_making": "The film is modelled by 7 cubic, periodic and stoichiometric cells of 162 atoms, with no surface and no hydrogen of their own. A learned potential cooled each from a melt, at 10 K/ps from 1,900 to 700 K, at no pressure. 3 more of this film's cells were dropped for beginning to crystallise. r²SCAN relaxed the cells to zero pressure, though a cube keeps a shear stress of about 1 GPa, and aged them: it put a vacancy (neutral, and +2) or a proton at each O, or a hydride beside each metal atom, relaxed, undid that and relaxed again, and kept any form that was over 0.04 eV lower with no O–O or metal–metal bond. A wider search can still find lower ones. A sputtered or ALD film isn't made so, and its structure may differ.", "known_errors": "At 34 sites r²SCAN's search was repeated with twice the effort and another seed. Of their 60 forms, 49 kept their energy within 0.05 eV. Seven came out lower, by up to 0.4 eV (about 30% of r²SCAN's gap), and four higher, by up to 0.75. Forms in five compositions were relaxed again in cells eight times as large, in r²SCAN at the lower cutoff and with no new search. Some bare vacancies then gave their electrons to the band, and fell by 0.4 to 1.5 eV (30% of r²SCAN's gap or more), so the small cell can hold forms that a film wouldn't. They were all three neutral ones whose filled level lay within 0.3 eV of the conduction edge, three of 13 from there to 0.7, and seven of nine at +1 within 0.6, but none of 13 deeper forms. With electrons kept at the defect, 39 levels moved by 0.05 eV (root mean square; 4% of that gap), and 81 formation energies by 0.06, but 20 others, in which more than five atoms move over 0.5 Å, by 0.18 (15%). At the same structures, 16 r²SCAN levels differed in VASP by 0.04 eV, and 40 formation energies by 0.07 (root mean squares; 3 and 5% of the gap). From each method's conduction edge, 29 levels lay on average 0.57 eV higher in r²SCAN than in the RPA with G₀W₀'s edge, and 0.40 higher in HSE06 (19 and 14% of G₀W₀'s gap). DD-PBE0's and HISS's differed from the RPA's by 2 and 5% of it (root mean squares), though their gaps are 17% wider. Those tests were made before starts that rearrange the film were added at −1. With about twice the starts, that form's energy then stayed within 0.05 eV at 11 of 16 sites, fell at two, by up to 0.7 eV (about half of r²SCAN's gap), and rose at three, by up to 0.5. In cells eight times as large, 20 forms with two electrons trapped beside one H were relaxed again too. Five of the nine whose filled level lay over r²SCAN's conduction edge or within 0.3 eV of it gave them to the band, but none of 11 deeper ones. With their electrons kept, their levels moved by 0.05 eV (root mean square; 3% of r²SCAN's gap). ", "lab_check": "We found no measured thermodynamic level or formation energy of this defect in an amorphous film, so those and their trends with composition are unchecked. In crystalline ZnO, r²SCAN makes H on an O site a shallow donor, as is observed. Five of hydrogen's harmonic wavenumbers in crystalline ZnO and In₂O₃ were 5.3% from measured ones in r²SCAN (root mean square, with the stretches' anharmonicity taken out), which just misses our bar of 5%. This defect's two were 8% low and 5% high. HSE06's gap of amorphous InGaZnO₄ is 21% under measured ones, and DD-PBE0's and HISS's are 8 to 9% over.", "cell": {"atoms": "In24 Ga12 Zn36 O90", "side_Å": 12.76, "film's_density_g/cm³": 6.06}, "site": "cell 7, site 161 (In2Zn2), an O that was chosen at random, apart from its cell's others", "that_O_in_the_perfect_film": {"its_metals_(and_how_many_O_each_has)": "Zn at 1.98 Å (4 O), Zn at 2.08 Å (5 O), In at 2.17 Å (6 O), In at 2.22 Å (6 O)", "Bader_charge_e": -1.29, "electron's_potential_energy_over_the_mean_at_O_eV": 0.21, "atoms_within_3.5_Å_xyz": "O 0.00 0.00 0.00; Zn 0.52 -1.24 1.44; Zn -2.03 -0.30 -0.39; In 0.71 0.28 -2.03; In -0.35 2.16 0.35; O -2.24 1.67 -0.69; O -0.53 1.68 2.33; O -2.41 -0.47 1.65; O -1.31 -0.44 -2.65; O 0.28 2.49 -1.75; Zn 2.65 1.25 0.92; O 1.50 -1.65 -2.13; O 2.43 -0.51 1.83; O 2.63 1.25 -1.09; O 0.81 -3.09 0.63; O -2.43 -2.30 -0.56; O 1.58 2.96 0.83"}, "cell's_gap_eV": {"r²SCAN": 1.11, "HSE06": 2.24, "DD-PBE0": 3.03, "HISS": 3.15, "HSE06, relaxed": 2.29}, "calculated_static_permittivity_in_the_correction": 14.4, "charges": [{"charge": "+1", "starting_structures": "26", "hydrogen_is": "H on metal", "hydrogen": [{"nearest_O_Å": 2.804, "its_metals": "Zn at 1.73 Å (3 O), In at 2.41 Å (5 O)", "Bader_charge_e": -0.48}], "from_the_chosen_site_Å": 0.34, "film's_change": {"furthest_move": "Zn by 0.97 Å", "move_over_0.5_Å": "1 Zn", "bonds_made": "1 Zn–O"}, "atoms_within_3.5_Å_xyz": "H 0.00 0.00 0.00; Zn 0.35 -1.14 1.25; In -0.60 2.33 0.14; In 0.49 0.47 -2.37; O 2.26 -0.39 1.62; O -0.72 1.74 2.09; Zn 2.46 1.37 0.72; O 1.22 -1.47 -2.27; O 0.57 -2.96 0.41; O 2.41 1.38 -1.31; O -2.43 1.74 -0.85; O -2.74 -0.31 1.49; O 0.04 2.57 -1.93; Zn -3.19 -0.08 -0.44; O -1.42 -0.26 -3.00; O 1.36 3.06 0.61", "H's_wavenumbers_cm⁻¹": [1070, 724, 636], "formation_energy_eV": {"r²SCAN": 3.15, "HSE06": 3.23, "DD-PBE0": 3.59, "HISS": 3.9, "HSE06, relaxed": 3.25}, "of_which_the_images'_correction_in_r²SCAN_eV": 0.11, "a_lower_form_one_hop_away": {"hop": "from H on metal to a hydroxyl", "barrier_in_r²SCAN_eV": 1.63, "formation_energy_eV": {"r²SCAN": 2.92, "HSE06": 2.89, "DD-PBE0": 3.27, "HISS": 3.67, "HSE06, relaxed": 2.91}}, "to_add_for_a_free_energy_eV": {"for its O, against 0.2 bar of O₂": {"100 °C": -0.39}, "for its H, against 0.05 bar of H₂": {"100 °C": 0.26, "250 °C": 0.38}, "note": "Those two gases can't be in equilibrium together. In H₂, water sets a far lower potential for O, which wasn't calculated."}}, {"charge": "0", "starting_structures": "4, of which 4 gave electrons to the conduction band", "no_form": "r²SCAN found none here, and the hybrids weren't tried."}, {"charge": "−1", "starting_structures": "79, of which 59 gave electrons to the conduction band, 2 trapped their charge elsewhere in the film and 4 went to another place or bonding", "hydrogen_is": "H on metal", "hydrogen": [{"nearest_O_Å": 2.458, "its_metals": "Zn at 1.61 Å (3 O), Zn at 1.86 Å (4 O)", "Bader_charge_e": -0.42}], "trapped_electrons": {"of_the_highest_filled_level": "In with 4 O has 22% (and gains 0.81 e), In with 5 O has 10% (and gains 0.28 e)", "closest_of_those_metals": "In–In at 2.72 Å, against 3.21 in the perfect film"}, "from_the_chosen_site_Å": 1.8, "film's_change": {"furthest_move": "Zn by 1.11 Å", "move_over_0.5_Å": "1 Zn and 1 In", "bonds_broken": "1 In–O and 1 Zn–O", "bonds_made": "1 In–O and 1 Zn–O"}, "atoms_within_3.5_Å_xyz": "H 0.00 0.00 0.00; Zn 1.28 -0.13 0.96; Zn -0.38 -1.78 -0.37; O -2.06 -0.56 -1.22; O 1.67 -1.87 0.01; O -2.06 1.15 1.10; O -1.32 -2.12 1.36; Ga -2.23 -0.52 1.79; In 0.42 2.87 -0.40; Zn -2.47 1.35 -0.84; O 0.93 -0.31 2.91; Zn -1.17 -0.66 -2.98; O 3.04 0.93 1.18; O 2.15 -0.08 -2.67", "H's_wavenumbers_cm⁻¹": [1626, 870, 564], "trapped_electrons'_Kohn–Sham_level_eV": {"r²SCAN": 0.06, "HSE06": -0.5, "DD-PBE0": -1.22, "HISS": -0.95, "HSE06, relaxed": -0.62}, "formation_energy_eV": {"r²SCAN": 5.21, "HSE06": 4.83, "DD-PBE0": 4.52, "HISS": 4.85, "HSE06, relaxed": 4.78}, "of_which_the_images'_correction_in_r²SCAN_eV": 0.08, "to_add_for_a_free_energy_eV": {"for its O, against 0.2 bar of O₂": {"100 °C": -0.39}, "for its H, against 0.05 bar of H₂": {"100 °C": 0.3}, "note": "Those two gases can't be in equilibrium together. In H₂, water sets a far lower potential for O, which wasn't calculated."}}], "level_(+1/−1)_from_the_conduction_edge_eV": {"r²SCAN": 1.03, "HSE06": 0.8, "DD-PBE0": 0.46, "HISS": 0.48, "HSE06, relaxed": 0.77}, "that_level_with_the_lower_forms_one_hop_away_eV": {"r²SCAN": 1.14, "HSE06": 0.97, "DD-PBE0": 0.62, "HISS": 0.59, "HSE06, relaxed": 0.94}, "stable_charge_at_the_conduction_edge,_before_any_hop": {"r²SCAN": "+1", "HSE06": "+1", "DD-PBE0": "+1", "HISS": "+1", "HSE06, relaxed": "+1"}, "those_methods_agree_on_it": true, "formation_energy_of_this_site's_vacancy_with_no_H,_before_any_settling_elsewhere,_by_charge_eV": {"+2": {"r²SCAN": 3.33, "HSE06": 3.55, "DD-PBE0": 4.26, "HISS": 4.61, "HSE06, relaxed": 3.59}, "0": {"r²SCAN": 4.09, "HSE06": 3.87, "DD-PBE0": 3.9, "HISS": 4.28, "HSE06, relaxed": 3.87}}, "energy_of_filling_it_from_H₂,_for_each_H,_with_electrons_at_the_conduction_edge_eV": {"from charge 0 to +1": {"r²SCAN": -0.94, "HSE06": -0.64, "DD-PBE0": -0.32, "HISS": -0.38, "HSE06, relaxed": -0.62}, "from charge +2 to +1": {"r²SCAN": -0.17, "HSE06": -0.32, "DD-PBE0": -0.67, "HISS": -0.72, "HSE06, relaxed": -0.34}}, "notes": ["At charge −1, in r²SCAN, the highest filled level lies over the conduction edge or within 0.3 eV of it, so in a larger cell the band may take its electrons."], "note_on_the_runs": "A run of rough relaxations has up to four, with the time of all and the steps of the longest.", "run_times": ["rough r²SCAN relaxations of a search, in our DFT code, 48 runs (162 atoms): 74 to 2,966 s each on 4 vCPUs (AMD EPYC, Intel Xeon).", "relaxations with a learned potential, and not DFT, 2 runs (162 atoms): 4 to 6 s each on one shared H100.", "r²SCAN relaxation and single point, in our DFT code, 2 runs (162 atoms): 212 to 448 s each on 8 vCPUs (AMD EPYC, Intel Xeon).", "single points in HSE06, DD-PBE0, HISS, with the search for lower states, in our DFT code, 3 runs (162 atoms): 43 to 45 s each on one H100.", "HSE06 relaxation and single point, in our DFT code, 2 runs (162 atoms): 24 to 35 s each on one H100.", "r²SCAN force constants by finite differences, in our DFT code, 3 runs (162 atoms): 238 to 363 s each on 8 vCPUs (AMD EPYC, Intel Xeon).", "the molecule O₂ in each method, in our DFT code (2 atoms): 46 s on one H200.", "the molecule H₂ in each method, in our DFT code (2 atoms): 46 s on one H200.", "rough r²SCAN relaxations of a search, in our DFT code (162 atoms): 7 s on one H200.", "r²SCAN relaxation and single point, in our DFT code (162 atoms): 12 s on one H200.", "HSE06 relaxation and single point, in our DFT code (162 atoms): 19 s on one H200.", "single points in r²SCAN, HSE06, DD-PBE0, HISS, with the search for lower states, in our DFT code (162 atoms): 110 s on one H200.", "single points in HSE06, with the search for lower states, in our DFT code (162 atoms): 32 s on one H200."]}